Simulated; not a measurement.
{"formula": "C3H2F3N3S", "space_group": "P2_1/c", "property": "refractive index and optical absorption", "method": {"name": "r²SCAN+rVV10 by independent particles, moved to HSE06's gap, without excitons, local fields, phonons or spin–orbit coupling", "program": "dft", "known_error": "In our tests on three crystals of molecules or rare-gas atoms the refractive index was 6 to 9% too high, partly because their relaxed cells are denser than the measured ones."}, "notes": ["Local fields, which are strong in a molecule or a molecular ion, would lower the index most along its bonds, and can halve the birefringence.", "The onsets rest on HSE06's gap, which is too narrow in such crystals, and leave out excitons, which lower a real edge and so take back much of that error, or reverse it. In our two tests, that gap lay 0.3 and 0.4 eV above the measured edge of absorption.", "Coordinates of k are in the reciprocal axes of the conventional cell.", "The remaining notes are on the crystal's structure and ground state.", "In a crystal of molecules, the gap in r²SCAN+rVV10 was typically 35 to 45% narrower than by G₀W₀ in our tests."], "structure": {"cell": {"a": 8.686, "b": 6.993, "c": 10.678, "beta": 117.59}, "sites": [["C", "4e", 0.1393, 0.2082, 0.4549], ["C", "4e", 0.2579, 0.007, 0.087], ["C", "4e", 0.3536, 0.6704, 0.6585], ["H", "4e", 0.0175, 0.545, 0.8844], ["H", "4e", 0.117, 0.0549, 0.2854], ["N", "4e", 0.0859, 0.0621, 0.3665], ["N", "4e", 0.101, 0.2325, 0.5611], ["N", "4e", 0.1703, 0.1063, 0.1346], ["S", "4e", 0.2665, 0.1056, 0.9419], ["F", "4e", 0.2787, 0.7413, 0.2274], ["F", "4e", 0.362, 0.7069, 0.0653], ["F", "4e", 0.4809, 0.1312, 0.7454]], "relaxed_in": "r²SCAN+rVV10", "starting_structure": "a measured one from the Crystallography Open Database"}, "values": {"refractive_index_at_long_wavelengths": 1.71, "electronic_permittivity": 2.93, "refractive_index_at_589_nm": 1.75, "refractive_index_at_589_nm_by_polarisation": {"at 46° from a": 1.6, "along b": 1.82, "at 18° from c": 1.83}, "birefringence_at_long_wavelengths": 0.224, "birefringence_at_589_nm": 0.235, "abbe_number": 23, "onset_of_direct_absorption_at_1_per_μm_eV": 4.28, "onset_above_band_gap_eV": 0.03, "onset_of_direct_absorption_at_10_per_μm_eV": 4.28, "direct_absorption_at_589_nm_per_μm": 0, "efficiency_of_an_ideal_solar_cell_0.5_μm_thick_by_direct_absorption_percent": 0.0}, "ground_state": {"method": "r²SCAN+rVV10", "program": "dft", "energy_above_hull_meV_per_atom": 232, "magnetic_order": "none"}, "notes_on_the_results": {"notes": ["Every transition is moved up by 0.89 eV, which makes the least direct gap 4.28 eV, as in HSE06. The band gap in HSE06 is 4.25 eV, and without phonons nothing is absorbed between the two.", "The transition across r²SCAN+rVV10's least direct gap, at a point near k = (0.24, 0.24, −0.12), is weak: its Kane energy 2|p|²/m is 0.51 eV, as a mean over polarisations. The first transition at that point whose mean Kane energy is 1 eV or more lies 1.99 eV higher. But absorption is strong just above that gap, so the transition across the least direct gap doesn't describe the edge.", "The polarisations' onsets lie close together: their spread, from where one reaches 1 per μm to where all do, is 0.06 eV.", "Up to 11 eV, the mean ε₂, smoothed by 0.1 eV, has 5 peaks, of which the lowest in energy and the most prominent are 2.9 at 4.4 eV, 3.9 at 6.4 eV, 3.0 at 8.0 eV and 1.8 at 9.9 eV.", "The remaining notes are on the crystal's structure and ground state.", "Its volume ends 6% smaller than in the measured structure from which it began. The calculation leaves out thermal and zero-point expansion."]}, "run_times": {"this_property": ["HSE06 single point with band energies (48 atoms, 12 k-points, bands at 9 k-points): 35 s on 16 vCPUs (Intel Xeon).", "r²SCAN+rVV10 single point with independent-particle optics (48 atoms, 36 k-points, 18-point k-mesh for the optics, 242 bands, k·p interpolation between the k-points): 65 s on 16 vCPUs (Intel Xeon).", "r²SCAN+rVV10 single point with independent-particle optics (48 atoms, 36 k-points, 1 k-point for the optics, 71 empty bands): 30 s on 16 vCPUs (Intel Xeon).", "Together these used 35 vCPU-minutes."]}}